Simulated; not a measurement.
{"formula": "Ce2Ac2O7", "space_group": "Fd-3m", "property": "effective masses", "method": {"name": "r²SCAN without spin–orbit coupling or phonons, as the bare bands' conductivity masses, averaged over each edge's carriers at 300 K", "program": "The DFT code and BoltzTraP2 26.3.1"}, "notes": ["The distance to the next band is the least at one k-point, among the states within 0.1 eV of the edge.", "A density-of-states mass gives the effective density of states at 300 K, and can lie under the conductivity mass where a band isn't parabolic.", "Spin–orbit coupling on its heavy atoms can change the masses markedly.", "Values are capped at 50 mₑ. A heavier mass is only rough, and the interpolation's noise can make it far too light.", "The remaining notes are on the crystal's structure and ground state.", "The gap in r²SCAN is typically 20 to 30% too narrow, by our tests.", "With spin–orbit coupling a gap in r²SCAN is usually too narrow, so it needn't be nearer the real one than the gap without."], "caution": "Some of these results are doubtful; see the notes after them.", "values": {"electron_mass_mₑ": "over 50", "electron_density_of_states_mass_mₑ": 33, "effective_density_of_conduction_states_at_300_K_per_cm3": 4.7e+21, "conduction_bottom_at": "L", "distance_to_the_next_conduction_band_eV": 0.0, "hole_mass_mₑ": 5.6, "hole_density_of_states_mass_mₑ": 15, "effective_density_of_valence_states_at_300_K_per_cm3": 1.4e+21, "valence_top_at": "X", "distance_to_the_next_valence_band_eV": 0.0}, "structure": {"origin_choice": 2, "cell": {"a": 11.395}, "sites": [["Ce", "16c", 0, 0, 0], ["Ac", "16d", 0.5, 0.5, 0.5], ["O", "8b", 0.375, 0.375, 0.375], ["O", "48f", 0.3393, 0.125, 0.125]], "relaxed_in": "r²SCAN", "starting_structure": "a calculated one from the Alexandria database"}, "ground_state": {"method": "r²SCAN", "program": "dft", "energy_above_hull_meV_per_atom": 0, "magnetic_order": "none"}, "notes_on_the_results": {"notes": ["Electrons, whose edge lies at L: 83 mₑ in all directions. Their density-of-states mass, with all bands and valleys, is 32.7 mₑ. At the edge's own wavevector, the next band lies 0.09 eV higher. Among the states within 0.1 eV of the edge, that vertical distance falls to zero.", "Two bands meet at the valence top, to within 5 meV.", "HSE06 puts the conduction bottom at Γ, so the electrons' masses may differ from these.", "With spin–orbit coupling the valence top is at Γ, so the holes' masses may differ from these.", "The conduction band may be cerium's 4f, which r²SCAN misplaces."], "on_the_method": {"known_error": "We have no test on bands as narrow as its electrons' and holes', whose masses depend strongly on the functional, and whose real carriers often hop as small polarons."}}, "run_times": {"this_property": ["r²SCAN single point with band energies, 2 runs (22 atoms, 3×3×3 k-mesh): 29 s (bands at 1 k-point) and 33 s (bands at 10 k-points) on 4 vCPUs (Intel Xeon).", "r²SCAN single point with band energies, 4 runs (22 atoms, 3×3×3 k-mesh): from 21 s (bands at 73 k-points) to 55 s (bands at 320 k-points) on 16 vCPUs, summing to 2.4 min.", "BoltzTraP2, band interpolation and Boltzmann transport (22 atoms, 24 bands, 146 irreducible k-points): 8 s on 4 vCPUs (AMD EPYC).", "Together these used 43 vCPU-minutes."]}}